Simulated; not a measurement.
{"formula": "CaVRh2", "space_group": "P4/mmm", "property": "orbital make-up of the electronic states", "method": {"name": "r²SCAN, with Löwdin's projections of the states", "program": "our DFT code", "known_error": "In our tests on 61 crystals, our DFT code and VASP agreed within 0.05 eV on a centre and 1 point on a share nine times in ten, but another choice of orbitals often changes a share by 10 to 60% of itself, and typically moves a centre by 0.1 eV, or by 0.3 for an early metal's d and 0.7 for a metal's p."}, "notes": ["Our DFT code projects the states on free atoms' orbitals, made orthogonal by Löwdin's method, and our own script averages over energy, so counts and shares are approximate.", "A shell's centre is the mean energy of the middle 80% of its filled states, over all its element's atoms, and its marks are the means around their 10% and 90% points. Its count includes its share of the bonds, so a formally empty shell has one too.", "Energies are from the Fermi level, and states are counted down to −12 eV, or −17 for V 3d. A shell may have gaps between its marks, so its centre is a mean and needn't be a level. Weight in a distant band can pull a mark far out, and the centre too.", "Densities of states are of both spins, and are converged to about 5%, except beside narrow peaks and in dips. Those at the Fermi level are averaged over about 0.1 eV, so beside a steep edge they take in its tail.", "The rest of the states lies in shells that aren't named, such as most elements' outer s, or in no orbital, as between the atoms. Most metals' empty p shells aren't projected on, so their neighbours' counts and shares take in part of that weight.", "The empty d shell of Ca is projected on for the shares, and not for the counts.", "The d shell of Ca is wide enough to take in part of the neighbours' states, so its weight at the Fermi level can be too high.", "The remaining notes are on the crystal's structure and ground state.", "r²SCAN can give a metal moments that are too large, or that the real one lacks, and can choose the wrong order."], "structure": {"cell": {"a": 3.026, "c": 7.236}, "sites": [["Ca", "1a", 0, 0, 0], ["V", "1b", 0, 0, 0.5], ["Rh", "2h", 0.5, 0.5, 0.3047]], "relaxed_in": "r²SCAN", "starting_structure": "a calculated one from the Alexandria database"}, "values": {"filled_shells": {"V 3d": {"electrons_per_atom": 3.8, "centre_eV": -2.63, "lower_mark_eV": -4.5, "upper_mark_eV": -0.3}, "Rh 4d": {"electrons_per_atom": 8.5, "centre_eV": -2.8, "lower_mark_eV": -4.4, "upper_mark_eV": -1.2}}, "states_at_the_fermi_level_per_eV_per_atom": 0.43, "mean_states_per_eV_per_atom_in_ranges_from_the_fermi_level": {"−1.5 to 0 eV": 0.82, "−0.3 to 0 eV": 0.67, "0 to 0.3 eV": 0.59, "0 to 1.5 eV": 1.08}, "shares_at_the_fermi_level_percent": {"V 3d": 42, "Rh 4d": 30, "Ca 3d": 10, "the rest": 18}, "states_at_the_fermi_level_per_eV_per_atom_of_its_element": {"Ca 3d": 0.17, "V 3d": 0.73, "Rh 4d": 0.26}}, "ground_state": {"method": "r²SCAN", "program": "our DFT code", "energy_above_hull_meV_per_atom": 48, "magnetic_order": "ferromagnetic"}, "notes_on_the_results": {"notes": ["Within 1.5 eV of the Fermi level the density of states, per eV and atom and averaged over about 0.1 eV, is highest (1.42) at −1.30 eV. Within 1.5 eV of the Fermi level it is lowest (0.43) at +0.05 eV."]}, "run_times": {"this_property": ["Our DFT code, r²SCAN single point with density of states, 2 runs (4 atoms, 720 k-points, 4,356-point k-mesh for the density of states, spin-polarised): 46 to 48 s each on 4 vCPUs (AMD EPYC).", "Our DFT code, r²SCAN single point with density of states, 2 runs (4 atoms, 2,592 k-points, 4,356-point k-mesh for the density of states, spin-polarised): 24 to 30 s each on 16 vCPUs (AMD EPYC).", "Together these used 21 vCPU-minutes.", "Of these, the runs added for the analysis of the shells (methods run: r²SCAN) used 11 vCPU-minutes.", "Of these, the runs added for the analysis of the Fermi level (methods run: r²SCAN) used 9.5 vCPU-minutes.", "A calculation may also rest on runs that weren't added for it."]}}